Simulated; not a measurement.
{"formula": "C6H6N4O3Pb", "space_group": "P-1", "property": "point defect", "of": {"defect": "H vacancy", "site_is_one_of": [["H", "2i", 0.0662, 0.9442, 0.7672], ["H", "2i", 0.1612, 0.1453, 0.9207], ["H", "2i", 0.2842, 0.9754, -0.0049], ["H", "2i", 0.3615, 0.5504, 0.379], ["H", "2i", 0.4036, 0.0774, 0.283], ["H", "2i", 0.4917, 0.7609, 0.1775]]}, "method": {"name": "r²SCAN+rVV10 supercell at one k-point, searched from several starting structures in PBEsol, corrected for its size, and set against HSE06's band edges", "program": "VASP 6.6.1, with our DFT code for the band edges and the permittivity, and pydefect 0.10.1 for the correction"}, "notes": ["The remaining notes are on the crystal's structure and ground state.", "r²SCAN makes azides too stable beside N₂. So an azide can seem stable though the real one would release energy by giving off N₂.", "The gap in r²SCAN+rVV10 is typically 20 to 30% too narrow, by our tests."], "caution": "Some of these results are doubtful; see the notes after them.", "values": {"stable_charges": null, "transition_levels": null, "formation_energy_with_fermi_level_at_valence_band_top_eV": null, "formation_energy_with_fermi_level_in_mid_gap_eV": null}, "structure": {"cell": {"a": 6.864, "b": 7.92, "c": 8.559, "alpha": 87.19, "beta": 70.17, "gamma": 69.75}, "sites": [["Pb", "2i", 0.0627, 0.4114, 0.2236], ["C", "2i", 0.1636, 0.9075, 0.6363], ["C", "2i", 0.1626, 0.2216, 0.6051], ["C", "2i", 0.2291, 0.0339, 0.5339], ["C", "2i", 0.3257, 0.6893, 0.4183], ["C", "2i", 0.3478, 0.9822, 0.3655], ["C", "2i", 0.3972, 0.807, 0.3069], ["O", "2i", 0.0701, 0.2532, 0.7622], ["O", "2i", 0.1926, 0.343, 0.51], ["O", "2i", 0.2069, 0.1053, 0.017], ["N", "2i", 0.2088, 0.7389, 0.58], ["N", "2i", 0.21, 0.5351, 0.9174], ["N", "2i", 0.3157, 0.6284, 0.9093], ["N", "2i", 0.4226, 0.7165, 0.9025], ["H", "2i", 0.0662, 0.9442, 0.7672], ["H", "2i", 0.1612, 0.1453, 0.9207], ["H", "2i", 0.2842, 0.9754, -0.0049], ["H", "2i", 0.3615, 0.5504, 0.379], ["H", "2i", 0.4036, 0.0774, 0.283], ["H", "2i", 0.4917, 0.7609, 0.1775]], "relaxed_in": "r²SCAN+rVV10", "starting_structure": "a measured one from the Crystallography Open Database"}, "ground_state": {"method": "r²SCAN+rVV10", "program": "our DFT code", "energy_above_hull_meV_per_atom": 235, "magnetic_order": "none"}, "notes_on_the_results": {"notes": ["Charges from +3 to −1 were calculated, in a supercell of 120 atoms whose images lie 10.6 Å apart. There, at one mean-value k-point, away from Γ, VASP relaxed ten defect structures with PBEsol, and then, with r²SCAN+rVV10, the best at each charge that the defect held. A relaxation stops, often at its first step in the second functional, once it is predicted to gain under 4 meV more in the first or 8 meV in the second, and that gain is counted. One that runs out of steps may have up to 50 meV left. The size correction (after Kumagai and Oba) uses a static permittivity of 6.1 to 11.1 by axis. Of the six sites that H has, only three were calculated.", "The band edges are HSE06's, by our DFT code, 3.6 eV apart. Aligned by the mean electrostatic potential, HSE06's valence-band top lies 0.43 eV below r²SCAN+rVV10's, and its conduction-band bottom 0.44 eV above r²SCAN+rVV10's, whose gap is 2.73 eV with the supercell's settings. These values leave out spin–orbit coupling, which hardly changes the ground state's gap. Unless it is said below, a deep level stays put while those edges move, so its depth changes by that edge's shift.", "The defect's levels aren't settled, since at a charge of +3 the whole cell rearranged. Started from the same rearrangement, the perfect supercell gains nothing that matters in PBEsol, so the rearrangement is the defect's own, and reaches too far for this cell.", "The study goes on without counting those runs of the defect, so none of the numbers below is settled. That leaves no calculated state at a charge of +3, though one there may be stable. It may lie far lower, so any formation energy below may be far too high, and any charge beyond those that were calculated is a guess. As the Fermi level rises through the gap, the defect's charge goes from 0 to −1. (0/−1) lies 1.66 eV above the valence-band top and 1.93 eV below the conduction-band bottom: its hole traps itself on a single O (one with 1 H and 1 Pb neighbours). That comes from the closed shell's own orbital, counted from the band edge, which avoids the self-interaction that spreads such a carrier. This level moves with that edge, so HSE06's shift is no part of its depth.", "At a charge of −1, its nearest O (at first 0.98 Å away) moves about 0.1 Å outwards. At a charge of 0 the defect has the trapped hole. 90% of its orbital is on one O. The O's bond to H, of 0.97 Å, lengthens by 0.02 Å, and its bond to Pb, of 2.23 Å, lengthens by 0.55 Å. The angle between those two bonds opens from 120° to 147°.", "Formation energy, not settled: 1.75 eV with the Fermi level in mid-gap (1.89 eV at the valence-band top and −0.05 eV at the conduction-band bottom), with a chemical potential, counted from the element at 0 K, of −0.47 eV for H, in equilibrium with elemental C, solid C₃H₆N₆, solid Pb₂O(CO₃) from the Materials Project, solid NH₄CH₂O₂N from the Materials Project and solid PbCO₃ from the Materials Project. By these energies the crystal can't form from H₂, N₂ and O₂ at 1000 K and 1 bar (−0.71 eV for H, −1.03 eV for N and −1.10 eV for O), so, of the growths that its competing phases allow, the one that needs the least of those gases is taken, whether or not it is the best. Under the conditions that favour it least, it costs 0.04 eV more. Where the energy is below zero, the defect would form until it had moved the Fermi level. These energies put the crystal 235 meV per atom above its competing phases of other formulas, so it is taken as level with them, which narrows the chemical potentials' range or fixes them.", "At a charge of 0 the defect can capture an electron from the conduction-band bottom, which frees 1.93 eV. Its luminescence isn't settled, since its levels aren't, so these numbers are only for information. The atoms then move, by 6.1 amu^½ Å in mass-weighted distance, and give 1.21 eV to phonons, so the emission peaks at 0.73 eV. Of that relaxation, 0.29 eV is the correction for the cell's size, mostly for the ions' polarisation beyond it. The motion and its forces are only those within the cell. By the forces that set off that motion, the phonons' mean energy is 61 meV, and so the Huang–Rhys factor is 20. That makes the band 0.64 eV wide at half its height in the cold, and 0.70 eV at 300 K. The two states' parabolas cross 0.11 eV up, which is the classical barrier to capture without light. Any error in HSE06's gap passes into these energies.", "At a charge of +3 at least one starting structure didn't settle, or rearranged the whole cell, and is left out. It didn't settle on every site, so a lower one may have been missed.", "These further numbers aren't settled. A state at a charge of +1 isn't counted, since this method can't put a further, loosely held hole on the same footing as the trapped first one. A state at a charge of +3 isn't counted, since the whole cell rearranged. If they are counted, then by r²SCAN+rVV10's own states, at +3, +1, 0 and −1, without the trapped one, (+1/0) lies 0.54 eV above the valence-band top, and the uncounted state at a charge of +3 misses being stable by 1.15 eV. A carrier in a wide orbital is counted from its band edge there, and moves with it from r²SCAN to HSE06. The energy of so spread a hole depends on the cell. At its one k-point, the perfect crystal's highest filled level lies 0.06 eV below the valence-band top."], "on_the_method": {"known_error": "This sort of defect wasn't checked systematically, but donors' levels deeper than 0.1 eV were 0.4 eV from measured ones on average, and anion vacancies' 0.6 eV; formation energies were 0.5 eV off for Schottky and Frenkel pairs, nearly all in halides, and a like calculation of neutral oxygen vacancies was 0.8 eV off."}}, "run_times": {"this_property": ["Our DFT code, r²SCAN single point, 2 runs (40 atoms): 8 s (36 k-points) and 19 s (120 k-points) on 16 vCPUs (AMD EPYC).", "Our DFT code, r²SCAN single point with band energies, 4 runs (40 atoms): from 12 s (36 k-points, bands at 30 k-points) to 23 s (60 k-points, bands at 4 k-points) on 16 vCPUs (AMD EPYC), summing to 77 s.", "Our DFT code, HSE06 single point with band energies (40 atoms, 36 k-points, bands at 3 k-points): 2.5 min on 32 vCPUs (Intel Xeon).", "Our DFT code, r²SCAN DFPT Γ-point phonons, permittivity and Born charges with their ground state (40 atoms, 48 k-points, further k-points of its own for the field's response): 4.3 min on 16 vCPUs (Intel Xeon).", "pydefect, finite-size charge corrections, 30 runs: 2 to 6 s each on 4 vCPUs, summing to 96 s.", "Its runs, timed or not, include those on the perfect crystal, and any on an element, but not those behind its hull of competing phases."]}}